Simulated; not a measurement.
{"formula": "TiRuAl2", "space_group": "F-43m", "property": "refractive index and optical absorption", "method": {"name": "r²SCAN by independent particles, moved to HSE06's gap, without excitons, local fields, phonons or spin–orbit coupling", "program": "dft", "known_error": "In our tests on 54 crystals with direct gaps over 1.2 eV, it missed the refractive index measured below the gap by 3% on average, while Abbe numbers were about a quarter too high, and absorption near the edge was often only half the measured."}, "notes": ["The onsets share the error of HSE06's gap. In our tests on 13 compounds of Ru, Rh or Os without moments, to which it gave under 2.3 eV, HSE06's gap was always wider than the measured one, by 0.35 eV on average.", "The remaining notes are on the crystal's structure and ground state.", "In an intermetallic compound, boride, carbide or silicide of a transition metal, the gap in r²SCAN can be too wide as well as too narrow."], "caution": "Some of these results are doubtful; see the notes after them.", "structure": {"cell": {"a": 6.117}, "sites": [["Ti", "4a", 0, 0, 0], ["Ru", "4c", 0.25, 0.25, 0.25], ["Al", "4b", 0.5, 0.5, 0.5], ["Al", "4d", 0.75, 0.75, 0.75]], "relaxed_in": "r²SCAN", "starting_structure": "a calculated one from the Open Quantum Materials Database"}, "values": {"refractive_index_at_long_wavelengths": 4.99, "electronic_permittivity": 24.9, "refractive_index_at_589_nm": 5.7, "abbe_number": null, "onset_of_direct_absorption_at_1_per_μm_eV": 1.03, "onset_above_band_gap_eV": 0.17, "onset_of_direct_absorption_at_10_per_μm_eV": 1.5, "direct_absorption_at_589_nm_per_μm": 92, "efficiency_of_an_ideal_solar_cell_0.5_μm_thick_by_direct_absorption_percent": 25.0}, "ground_state": {"method": "r²SCAN", "program": "dft", "energy_above_hull_meV_per_atom": 67, "magnetic_order": "none"}, "notes_on_the_results": {"notes": ["Every transition is moved up by 0.24 eV, which makes the least direct gap 0.86 eV, as in HSE06. That is also its band gap.", "The transition across r²SCAN's least direct gap, at L, is weak: its Kane energy 2|p|²/m is 0.12 eV, as a mean over polarisations. That is summed over the 2 transitions within about 0.03 eV of the lowest. The first transition at that point whose mean Kane energy is 1 eV or more lies 0.92 eV higher.", "Up to 8 eV, the mean ε₂, smoothed by 0.1 eV, has peaks of 45 at 2.1 eV, 27 at 3.8 eV, 15 at 5.1 eV and 9.2 at 6.7 eV.", "Light of 589 nm lies above the direct gap, so the index there is the real part of a complex one, which we haven't tested and which can change fast with the wavelength. The index doesn't rise from 656 nm to 486, where it is 7.16 and 3.77, so it has no Abbe number.", "Sunlight (AM1.5G) offers 52.1 mA/cm² above the band gap of 0.86 eV, of which a film 500 nm thick on a mirror, with no reflection at its front, absorbs 47.5. With only the radiative loss of a perfect absorber with that gap, a film's efficiency would be 25.0%."]}, "run_times": {"this_property": ["HSE06 single point with band energies (4 atoms, 7×7×7 k-mesh, bands at 4 k-points): 11 s on 16 vCPUs (AMD EPYC).", "r²SCAN single point with independent-particle optics (4 atoms, 8×8×8 k-mesh, 40 bands, k·p interpolation between the k-points): 10 s on 4 vCPUs (AMD EPYC).", "r²SCAN single point with independent-particle optics (4 atoms, 8×8×8 k-mesh, 1 k-point for the optics, 17 empty bands): 3 s on 4 vCPUs (AMD EPYC).", "Together these used 3.8 vCPU-minutes."]}}